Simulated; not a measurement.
{"formula": "NiTi2S4", "space_group": "C2/m", "property": "magnetocrystalline anisotropy and orbital moments", "method": {"name": "r²SCAN with spin–orbit coupling, in the projected form, by second variation, summed by tetrahedra, without the spins' canting", "program": "dft", "known_error": "On 20 ferromagnetic metals in our tests, given their measured structures and orders, it had the measured easy direction for 16 and the anisotropy constant within a factor of two for 10, but another order can reverse its sign. r²SCAN has no unique form for spins that can tilt. On 60 random magnets with small cells, in the DFT code but with smearing, older PAW data and coarser k-meshes, the spin–orbit part in its multicollinear form, which we trust less, differed from the projected form's by a median of 21%, and had the other sign for 6."}, "notes": ["The anisotropy is for 0 K, and includes the dipolar energy. We haven't tested the orbital moments against measurements.", "An element's sites are numbered as they come in the structure.", "The remaining notes are on the crystal's structure and ground state.", "The crystal lies 8 meV per atom above another structure of this formula, one built by analogy with a form of NiZr₂S₄, in space group Cm.", "A real form can lie above another if it is made at high pressure or temperature. DFT can also misrank two forms, as r²SCAN puts rutile above anatase, and hcp Co above bcc.", "Without a U, r²SCAN can turn an insulating sulfide or selenide with moments into a metal, as r²SCAN did GaV₄S₈ in our tests, though most such metals had no gap in HSE06 either.", "r²SCAN can give a metal moments that are too large, or that the real one lacks, and can choose the wrong order."], "structure": {"cell": {"a": 12.759, "b": 3.411, "c": 5.901, "beta": 117.47}, "sites": [["Ni", "2a", 0, 0, 0], ["Ti", "4i", 0.2575, 0, 0.2641], ["S", "4i", 0.1201, 0, 0.447], ["S", "4i", 0.3757, 0, 0.0382]], "relaxed_in": "r²SCAN", "starting_structure": "a calculated one from the Materials Project"}, "values": {"anisotropy_constant_MJ_per_m3": 0.034, "anisotropy_energy_meV_per_magnetic_atom": 0.024, "easy_axis": "b", "hard_axis": "[0.29 0 1]", "direction_is_clear_of_the_k_point_error": true, "orbital_moments_μB": {"spins along b": {"Ni": 0.058, "Ti": -0.003}, "spins along [2 0 −1]": {"Ni": 0.054, "Ti": -0.005}}}, "ground_state": {"method": "r²SCAN", "program": "dft", "energy_above_hull_meV_per_atom": 8, "magnetic_order": "ferrimagnetic"}, "notes_on_the_results": {"notes": ["Spin–orbit coupling is added to the collinear state by second variation. In r²SCAN the spin moments within atomic spheres are Ni 0.90, Ti −0.35, S1 0.04, S2 0.07 μB. The magnetic atoms are taken to be those of Ni.", "The easiest direction is b. Spins along [2 0 −1] cost 0.0242 meV per magnetic atom more, and along [0.29 0 1], the hardest, 0.0330. The barrier between the first two is K = 0.0340 MJ/m³, to within about 0.0006 from the k-points and how they are summed.", "In meV per magnetic atom, the energy along [2 0 −1] less that along b is made of +0.0182 from spin–orbit coupling in second variation with smearing, −0.0008 from removing the smearing and +0.0068 from the dipolar fields between the atoms (without a sample's shape). Half the change in each element's spin–orbit energy is Ni +0.0402, Ti −0.0147, S −0.0085. That splits what two elements cause together equally between them, and would add up to the first part if second order were exact.", "Orbital moments are means over a site's atoms, projected on orthogonalised (Löwdin) atomic orbitals, in second variation, and positive where parallel to the atom's spin.", "The dipolar part is summed over the spin density of the run without spin–orbit coupling. It leaves out each atom's field on itself, taking an atom to be all the points that lie nearest to it.", "In its projected form, r²SCAN sees the spin density only along the direction that is being tested, so a tilt of the spins away from that direction has no exchange field. Symmetry lets the spins cant when they lie along some of these directions. The projected form leaves out the energy of that canting, which can exceed the whole anisotropy, and reverse its sign.", "The finest k-mesh has 3,072 points. The directions' energies are summed on it by tetrahedra, which have no smearing but converge more slowly with the k-mesh. The density, the spin and orbital moments and the elements' shares have a Gaussian smearing of 0.1 eV. The PAW data and the cutoff, of 528 eV, are the defaults of the DFT code."]}, "run_times": {"this_property": ["r²SCAN single point (7 atoms, 384 k-points, spin-polarised): 52 s on 4 vCPUs (Intel Xeon).", "NumPy and SciPy, dipolar sum over the spin density: 5 s on 4 vCPUs (Intel Xeon).", "r²SCAN single point with force-theorem magnetic anisotropy, continued from the converged state, 2 runs (7 atoms, 384 k-points, spin-polarised): 2.3 min and 7.6 min (3,072-point k-mesh for the non-self-consistent bands) on 4 vCPUs (Intel Xeon).", "Together these used 43 vCPU-minutes."]}}